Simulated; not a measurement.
{"formula": "CoO2", "space_group": "Pnma", "property": "Bader charges", "method": {"name": "r²SCAN+U (U = 2.3 eV on Co), with Bader's analysis of the density", "program": "our DFT code", "known_error": "In our tests on over 100 crystals, our DFT code's and VASP's mean charges of an element differed by 0.01 e in the median, and by about 0.3 e at most, in perchlorates, where our DFT code's match a calculation with all the electrons."}, "notes": ["Sites are numbered by element in the order of the structure's list, and are given only where an element's atoms differ by 0.05 e or more.", "A Bader charge is not an oxidation state: in a salt it's usually smaller, and in an alloy it also counts how the atoms share the space.", "Our own script averages the atoms' charges, and gives any maximum of the density on a bond between two like atoms of a non-metal or metalloid to those atoms.", "The remaining notes are on the crystal's structure and ground state.", "In our tests on oxides, the gap in r²SCAN with a U missed measured ones by 0.5 eV on average, and was about as often too wide as too narrow.", "r²SCAN+U can choose the wrong magnetic order, or give one to a crystal that really has none."], "caution": "The crystal's structure or ground state is in some doubt; see the notes after the results.", "values": {"mean_charges_e": {"Co": 1.68, "O": -0.84}, "charges_of_unlike_sites_e": {"O1": -0.8, "O2": -0.89, "O3": -0.8, "O4": -0.88}, "mean_basin_volumes_Å3": {"Co": 6.7, "O": 11.0}}, "structure": {"cell": {"a": 8.225, "b": 2.835, "c": 9.845}, "sites": [["Co", "4c", 0.0567, 0.25, 0.1149], ["Co", "4c", 0.0836, 0.25, 0.6027], ["O", "4c", 0.0829, 0.25, 0.9297], ["O", "4c", 0.3014, 0.25, 0.6474], ["O", "4c", 0.3843, 0.25, 0.9809], ["O", "4c", 0.4715, 0.25, 0.2142]], "relaxed_in": "r²SCAN+U (U = 2.3 eV on Co)", "starting_structure": "a calculated one from the Materials Project"}, "ground_state": {"method": "r²SCAN+U", "program": "our DFT code", "energy_above_hull_meV_per_atom": 180, "magnetic_order": "antiferromagnetic"}, "notes_on_the_results": {"notes": ["The remaining notes are on the crystal's structure and ground state.", "Another structure of this formula, one from our own calculations in space group Pnnm, lies 52 meV per atom below the crystal.", "Another structure of this formula, in space group C2/m, lies 29 meV per atom below the crystal."]}, "run_times": {"this_property": ["Our DFT code, r²SCAN+U single point with Bader charges (24 atoms, 240 k-points, spin-polarised): 2.5 min on 16 vCPUs (Intel Xeon)."]}}